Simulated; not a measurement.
{"formula": "Al4Sb3As", "space_group": "P-43m", "property": "surface energy and band edges", "of": {"face": "(2 1 0)", "terminations": ["half a plane of Al, with 2 Sb at 0.60 Å beneath it as cut", "half a plane of Al, with Al at 0.11 Å and SbAs at 0.75 Å beneath it as cut"]}, "method": {"name": "r²SCAN+rVV10 on a slab, with HSE06 for the band edges that are marked so", "program": "dft", "known_error": "In our tests on ten faces, ionisation energies were on average 0.4 eV off in HSE06 and 0.8 in r²SCAN, and up to 1.1 and 1.7 too low (MgO), and seven faces' affinities 0.3 and 0.4 eV off on average, and up to 0.9 and 1.2; the surface energy is untested."}, "notes": ["The band edges given are the crystal's own.", "The surface stress is rough: in our test on one face of a metal, it went from 0.8 to 1.9 N/m with the mesh and the thickness.", "The cut leaves half of one plane on each side, and a face that ends in a whole plane can have very different values.", "The cut breaks 8.0 Al–Sb (2.65 Å) and 1.8 Al–As (2.51 Å) bonds per nm², for the two new faces together.", "The slab's two sides differ, so its energy and stress are their means, and any pair of numbers is in the order of the terminations.", "The slab is bare and stoichiometric. A learned potential (PET-OMat) chose its cut and starting positions, from which r²SCAN+rVV10 relaxed it, with its middle held. A reconstruction may have been missed.", "The remaining notes are on the crystal's structure and ground state.", "Without spin–orbit coupling, a narrow gap in r²SCAN+rVV10 of a compound of Sb, Te, Hg or Tl can be too wide as well as too narrow.", "With spin–orbit coupling a gap in r²SCAN+rVV10 is usually too narrow, so it needn't be nearer the real one than the gap without."], "caution": "Some of these results are doubtful; see the notes after them.", "structure": {"cell": {"a": 6.035}, "sites": [["Al", "4e", 0.2402, 0.2402, 0.2402], ["Sb", "3c", 0, 0.5, 0.5], ["As", "1a", 0, 0, 0]], "relaxed_in": "r²SCAN+rVV10", "starting_structure": "an ordered model of a disordered alloy, made by putting other elements into a structure from the Materials Project or the Crystallography Open Database and relaxing it with the learned potential PET-OMat", "slab": {"atoms": 96, "thickness_A": 16.2, "surface_cell": {"a": 6.04, "b": 26.99, "gamma": 90.0}}}, "values": {"mean_surface_energy_J_per_m2": 1.05, "ionisation_energy_eV": [5.12, 4.96], "electron_affinity_eV": [3.97, 3.81], "ionisation_energy_hse06_eV": [5.25, 5.08], "electron_affinity_hse06_eV": [3.82, 3.65], "work_function_eV": [4.61, 4.45], "mean_tensile_surface_stress_averaged_over_directions_N_per_m": 1.6, "outer_atoms_move_out_from_slab_middle_A": [{"Al": -0.89}, {"Al": -1.5}]}, "ground_state": {"method": "r²SCAN+rVV10", "program": "dft", "energy_above_hull_meV_per_atom": 25, "magnetic_order": "none"}, "notes_on_the_results": {"notes": ["Relaxing forms new Al–Al bonds of 2.73 Å.", "It moves Al atoms by up to 1.7 Å, so the values are of a face that has rearranged, and may no longer end as it was cut.", "The slab has no gap, because its faces have states of their own or charge passes between them. Moments or a larger reconstruction could open a gap and lower the energy.", "HSE06 was run on a mesh that is coarse for a slab with no gap, so its band edges are less sure.", "The values leave out spin–orbit coupling, which takes the crystal's gap from 1.14 to 0.96 eV, and can move both band edges.", "Another cut of this face gives 1.01 J/m², as the mean of its two sides.", "Another cut of this face gives 1.07 J/m²."]}, "run_times": {"this_property": ["The learned potential PET-OMat, first guess at the structure, which DFT may not use (8 atoms): 7 s on 4 vCPUs (Intel Xeon).", "The learned potential PET-OMat, screening and relaxations of candidate slabs, 4 runs (at most 128 atoms): from 58 s (1 face) to 4.9 min (9 faces) on 16 vCPUs (AMD EPYC), summing to 9.0 min.", "r²SCAN+rVV10 single point, 27 runs: from 18 s (32 atoms, 6 k-points, cell with vacuum) to 5.1 min (96 atoms, 27 k-points, cell with vacuum) on 16 vCPUs (AMD EPYC), summing to 37 min.", "r²SCAN+rVV10 single point, 10 runs: from 9 s (8 atoms, 72 k-points) to 39 s (8 atoms, 1,125 k-points) on 4 vCPUs (AMD EPYC), summing to 3.4 min.", "r²SCAN+rVV10 relaxation in a fixed cell, 11 runs (cell with vacuum): from 16 s (24 atoms, 6 k-points, 4 steps) to 4.3 min (96 atoms, 12 k-points, 7 steps) on 16 vCPUs (AMD EPYC), summing to 17 min.", "r²SCAN+rVV10 single point with band energies, 4 runs (cell with vacuum): from 51 s (40 atoms, 20 k-points, bands at 16 k-points) to 3.9 min (96 atoms, 9 k-points, bands at 12 k-points) on 16 vCPUs (AMD EPYC), summing to 7.8 min.", "r²SCAN+rVV10 single point with band energies, 2 runs (8 atoms, bands at 1 k-point): 7 s (5×5×5 k-mesh) and 7 s (32 k-points) on 4 vCPUs (AMD EPYC).", "HSE06 single point with band energies (8 atoms, 5×5×5 k-mesh, bands at 1 k-point): 19 s on 16 vCPUs (AMD EPYC).", "HSE06 single point, 3 runs (6 k-points, cell with vacuum): from 4.0 min (24 atoms) to 30 min (48 atoms) on 16 vCPUs (AMD EPYC), summing to 40 min.", "HSE06 single point, 2 runs (64 atoms, 4 k-points, cell with vacuum): 29 min to 3.1 h each on 32 vCPUs (AMD EPYC).", "Together these used 145 vCPU-hours.", "These runs were for 7 cuts of its faces together."]}}